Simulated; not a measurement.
{"series": "Xe through openings in monolayer 1H-MoS₂", "what_changes": "the opening", "about": "These values are gathered from the members' own records, and the series may have further members that aren't given here. A pair of members is compared in the methods that have both. The methods disagree on it if two put it in opposite orders, each by more than any stated margin, and it's otherwise too close to tell if one is within that margin. Signs are counted likewise. A percentage is null where the mean size is within the margin. Agreement between methods doesn't show that they're right.", "quantities": [{"quantity": "the lowest unbonded minimum that was found at the opening before any hump of the way through, from above, over the free gas and the empty sheet (negative where it binds), in eV", "methods_and_checks": ["Plane-wave PAW DFT in VASP 6.6.1, on a neutral, free-standing sheet. r²SCAN+rVV10 (in TaS₂ and NbS₂, rev-vdW-DF2) relaxed the minima and paths, which the learned potential PET-MAD-S 1.6 proposed, and the other functionals are single points at its structures. Energies are static, with no zero-point terms. This kind missed four of its five marks against measurements, in r²SCAN+rVV10, one of them only for want of two rates. The barriers out of bilayer silica's cage for Ar, Kr and Xe are 1% under, 11% over and 22% over those that we infer from release temperatures on Ru (Zhong et al., Adv. Funct. Mater. 29, 1806583), so their rise from Ar to Xe is 57% too steep. Ten wells on graphene are 19% deeper in all than values scaled from graphite's, and neon's twice as deep. Three wells' heights are within 4%. Of twelve measured limits on rates through perfect sheets, ten are met, and for two we have no rate. We found no measured barrier for a known vacancy, boundary or hole, so those are unchecked. The search can miss a lower path or minimum. Eight random cases were searched again, harder and from another seed: seven gave the same within 2 meV, and one a top 16% higher. In cells 1.8 times as large, three cases on graphene and h-BN had tops and wells within 7%. The other functionals are at the main one's lattice constant, so part of their spread is strain. In graphene and h-BN, RPBE gains about 0.8 eV for each Å by which the sheet's bonds lengthen in all, which can be most of a low barrier, and rev-vdW-DF2 a third of that. On the chalcogenides that turns the relaxations' noise into up to 0.01 eV, or all of helium's well. "], "members": [{"member": "a vacancy of one Mo and all its six S neighbours", "r²SCAN+rVV10": -0.23, "HSE06+D3(BJ)": -0.376, "rev-vdW-DF2": -0.215, "RPBE+D3(0)": -0.237}, {"member": "a hole of one ring (three Mo and three S columns)", "r²SCAN+rVV10": -0.63, "HSE06+D3(BJ)": -0.74, "rev-vdW-DF2": -0.57, "RPBE+D3(0)": -0.59}], "agreement": {"margin": 0.02, "all methods": {"on_each_member's_sign": {"agree": 2, "disagree": 0}, "on_each_pair's_order": {"agree": 1, "disagree": 0}}, "HSE06+D3(BJ) against r²SCAN+rVV10": {"on_each_member's_sign": {"agree": 2, "disagree": 0}, "on_each_pair's_order": {"agree": 1, "disagree": 0}, "mean_difference": -0.128, "mean_absolute_difference_as_percent_of_the_mean_size": 29.8, "mean_absolute_difference_in_changes_between_members_as_percent_of_their_mean_size": 9.0}, "rev-vdW-DF2 against r²SCAN+rVV10": {"on_each_member's_sign": {"agree": 2, "disagree": 0}, "on_each_pair's_order": {"agree": 1, "disagree": 0}, "mean_difference": 0.0375, "mean_absolute_difference_as_percent_of_the_mean_size": 8.7, "mean_absolute_difference_in_changes_between_members_as_percent_of_their_mean_size": 11.3}, "RPBE+D3(0) against r²SCAN+rVV10": {"on_each_member's_sign": {"agree": 2, "disagree": 0}, "on_each_pair's_order": {"agree": 1, "disagree": 0}, "mean_difference": 0.0165, "mean_absolute_difference_as_percent_of_the_mean_size": 5.5, "mean_absolute_difference_in_changes_between_members_as_percent_of_their_mean_size": 11.8}}}]}